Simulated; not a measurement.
{"formula": "Ba4Sr5", "space_group": "I4/mmm", "property": "magnetic ground state among collinear orders", "method": {"name": "r²SCAN", "program": "dft", "known_error": "On metals with no moment on V to Ni or in an f shell in our tests, it told rightly whether a magnet has a net moment or is an antiferromagnet in 4 of 7, gave moments to 7 of 18 that have no magnetic order, and made weak magnets' moments several times too large. Its competing phases and elements may have used any of our builds. Put on one zero, their energies agreed within 0.13 meV per atom in nine of ten, but about one magnetic run in fifty ended in another state."}, "notes": ["The moments are spins alone, and a site's is that within a sphere whose radius is about 0.4 of its atom's shortest bond.", "A label such as Sr1 counts that element's sites, in the structure's order."], "caution": "Some of these results are doubtful; see the notes after them.", "structure": {"cell": {"a": 13.372, "c": 6.227}, "sites": [["Ba", "8i", 0.3285, 0, 0], ["Sr", "2a", 0, 0, 0], ["Sr", "8h", 0.3361, 0.3361, 0]], "relaxed_in": "r²SCAN", "starting_structure": "a calculated one from the Alexandria database"}, "values": {"magnetic_order": "antiferromagnetic", "kind_of_order_is_decided_in_this_method": true, "net_moment_μB_per_formula_unit": 0.0}, "ground_state": {"method": "r²SCAN", "program": "dft", "energy_above_hull_meV_per_atom": 19}, "notes_on_the_results": {"notes": ["By their coarse meshes of k-points, the list's energies can be several meV off.", "Spins are opposed in half of the Ba–Ba pairs at 4.50 Å and in half at 4.59 Å. The spins form alternating (101) layers, 1.9 Å apart. Only some starts reach its moments, and DFT often gives such a metal moments that the real one lacks, so this one's may not be real.", "This is the lowest state found from 15 collinear starts. The list's distances and energies, per Ba, are from rougher runs with fewer k-points, on one structure close to the final one. With the two compared states relaxed and with the full k-points, this state lies 10.1 meV per Ba below the state with weak moments.", "In its magnetic order, a distortion strains the crystal by up to 0.4% and shifts atoms by up to 0.01 Å, which is averaged out in the structure that is given."]}}